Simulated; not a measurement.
{"formula": "Ge", "crystal": "Ge", "space_group": "Fd-3m", "property": "how much a point defect lowers the lattice thermal conductivity", "of": {"defect": "Sb on Ge's site", "site": "8a (0.125, 0.125, 0.125)", "charge": 1, "unpaired_electrons": 0, "guest's_distance_from_that_site_in_r²SCAN_Å": 0.01, "masses_amu": {"Sb": 121.8, "Ge": 72.6}, "1e20_per_cm3_as_percent_of_the_atoms": 0.23}, "series": ["Defects on Ge's site in Ge, at a charge of +1, as scatterers of heat", "Sb on Ge's site in Ge, at each charge, as a scatterer of heat", "Sb on Ge's site in different crystals, at a charge of +1, as a scatterer of heat"], "method": {"programs": "VASP 6.6.1 for the forces, phono3py 4.13 for three-phonon scattering and the Boltzmann equation, FourPhonon 1.3 for four-phonon scattering, and our own scripts for the sum over the three lowest branches, isotope scattering (by Tamura's formula), relaxations, force constants and T-matrix", "steps": ["The defect's spin and starting structure were taken from a separate search of ours in VASP, among several structures. By that search's energies in r²SCAN, set against HSE06's band edges, this is its stable charge for Fermi levels from 0 to 0.76 eV above the valence-band top, in a gap of 0.76 eV.", "It was relaxed in r²SCAN in supercells of 64 and 216 sites, and from r²SCAN's structure in HSE06 and in PBEsol in 64, each at that method's own lattice constants, in a uniform background charge. Since one k-point can distort a defect in the small supercell, r²SCAN relaxed it there with 4 symmetric ones, and the force that one alone then leaves was taken out of the other two methods' relaxations. Its distances and stretching constants are given for the large supercell in r²SCAN, and for the small one in the other two.", "In each of those, force constants were calculated for the guest and its first neighbours, and for any far-moved or spin-bearing atoms and their neighbours, by moves of ±0.02 Å, with symmetry used for equivalent atoms. In r²SCAN's small supercell that was done for the nearest 17 atoms, out to about the second neighbours, and every method takes the outer ones' part from there. HSE06 and PBEsol take the change from the small supercell to the large one from r²SCAN. Further out, to about 11 Å, the change in the force constants comes from the defect's strain and the pure crystal's third-order constants.", "Each phonon's rate of scattering is the T-matrix's, which holds to all orders for one defect in an endless crystal (after Mingo and others, 2010). It's averaged over the defect's orientations, multiplied by the concentration, and added to the phonon's other rates. A rate that is given for a frequency is a weighted mean over the phonons within about 12% of it, each scaled to it as the fourth power (or within about 20% and as the square, for the pure crystal's). So near a sharp resonance it can be far from the rate at that very frequency. Mass and bonds interfere, so their separate parts don't add up to the whole. A resonance here is a frequency at which one scattering channel's phase shift rises through an odd multiple of π/2, where that channel scatters as strongly as it can. It may be sharp or very broad, and is counted only if the shift goes on by at least 0.1π before it falls back. The shifts are found with the crystal's spectrum smoothed over about 0.2% of its highest frequency, so a resonance that needs a sharper feature of that spectrum, such as a flat band's edge, isn't counted. In 200 tests on coarser grids of frequencies and wavevectors, 96% gave the same result within 3%. In the others the lowest resonance moved by up to 60%, or was found on only one grid.", "The pure crystal was relaxed in each method, at 0 K and with no thermal expansion. HSE06's was relaxed in r²SCAN with the hybrid's change in the forces and stress added, as found in a supercell of 64 atoms.", "Its harmonic force constants come from moving each atom by ±0.02 Å, in r²SCAN in a supercell of 216 atoms. HSE06's and PBEsol's are those, plus the method's own difference from r²SCAN in 64 atoms. Each supercell has one k-point, away from Γ, and a cutoff of 420 eV. The host's Ge has its d shell in the PAW core.", "Its third- and fourth-order constants were fitted to the forces in small, randomly shaken supercells, in r²SCAN and in PBEsol. HSE06 has no fit of its own. It takes r²SCAN's, with the third order multiplied by 1.01, the ratio of the two methods' cubic forces in one shaken supercell.", "The conductivity is the lattice's alone, with three-phonon, four-phonon and natural isotope scattering, and is a mean over directions unless one is named. Relaxation times were summed over a mesh of 29,791 wavevectors, except in the three lowest branches, which our own script summed over 6,000 distinct ones that crowd towards Γ. There the three- and four-phonon rates are interpolated, with the three-phonon ones near Γ calculated on meshes two and four times as fine. For longer waves than were calculated, both are taken to fall as the square of the frequency. What the full solution of the Boltzmann equation adds to the relaxation times' result was taken from a mesh of 9,261 wavevectors, and the tunnelling between branches was added."], "known_error": "This method missed our pass mark against measurements at 300 K. For 11 impurities that give few free carriers, r²SCAN's added thermal resistivity is typically off by a factor of 1.6, either way, where the mark was 1.5. The worst three are off by 2.5 to 3, and the conductivity itself typically by 22%. Of 21 pairs of their samples that differ clearly, 15 are in the right order. A twelfth impurity gave no result. It's much worse for dopants that give free carriers. For five in Si, 3C-SiC and GaN, the measured added resistivity is typically four times r²SCAN's, and can be far more, probably because the carriers' own scattering is left out. So these values aren't those of a crystal with that many free carriers. The change in the force constants is cut off beyond the nearest atoms, in every method alike. Against r²SCAN's own forces for a frozen sound wave, on ten dopants, that put the bonds' part of the scattering off by about 10% in the middle of the acoustic band, and by a typical factor of 1.5 (2.7 at worst) at the lowest frequencies tested, either way. Against published calculations of 12 defects, r²SCAN's added resistivity is within 40% for nine. For three shallow dopants it's about two to four times smaller than theirs, which we haven't explained."}, "results": {"r²SCAN": {"mean_conductivity_at_300_K_without_free_carriers_W_per_m_K": {"pure": 57.9, "1e17 per cm³": 57.9, "1e18 per cm³": 57.7, "1e19 per cm³": 56.2, "1e20 per cm³": 47.1, "1e21 per cm³": 27.1}, "defects_per_cm3_that_lower_it_by": {"a tenth": 4.2e+19, "half": 8.1e+20}, "with_1e20_defects_per_cm3": {"fall_at_300_K_percent": 19, "added_thermal_resistivity_at_300_K_m_K_per_kW": 4.0, "conductivity_at_300_K_with_part_of_the_scattering_W_per_m_K": {"the change of mass alone": 50.2, "the change of the bonds alone": 54.8}, "other_conductivities_W_per_m_K": {"at 200 K": {"pure": 90.7, "with_defects": 69.6}, "at 400 K": {"pure": 42.4, "with_defects": 35.8}, "at 600 K": {"pure": 27.0, "with_defects": 24.0}, "with boundaries that limit free paths to 20 nm, at 300 K": {"pure": 8.64, "with_defects": 7.66}, "with boundaries that limit free paths to 100 nm, at 300 K": {"pure": 19.9, "with_defects": 16.2}, "with boundaries that limit free paths to 1000 nm, at 300 K": {"pure": 37.5, "with_defects": 29.1}}, "below_which_half_of_the_heat_is_carried_by_relaxation_times_at_300_K": {"frequency_THz": {"pure": 1.7}, "free_path_nm": {"pure": 270}}, "mean_scattering_rates_of_phonons_at_300_K_per_ns": {"0.5 THz": {"by_the_defects": 0.0065, "by_their_mass_alone": 0.0051, "by_their_bonds_alone": 0.0012, "in_the_pure_crystal": 0.72}, "1 THz": {"by_the_defects": 0.14, "by_their_mass_alone": 0.1, "by_their_bonds_alone": 0.024, "in_the_pure_crystal": 3.2}, "1.5 THz": {"by_the_defects": 1.6, "by_their_mass_alone": 0.92, "by_their_bonds_alone": 0.24, "in_the_pure_crystal": 8.7}, "2 THz": {"by_the_defects": 22, "by_their_mass_alone": 9.6, "by_their_bonds_alone": 3.4, "in_the_pure_crystal": 21}, "3 THz": {"by_the_defects": 15, "by_their_mass_alone": 8.8, "by_their_bonds_alone": 5.1, "in_the_pure_crystal": 58}, "4 THz": {"by_the_defects": 4.3, "by_their_mass_alone": 3.1, "by_their_bonds_alone": 1.1, "in_the_pure_crystal": 55}}}, "lowest_resonance": "none up to 5 THz, below which over 90% of the pure crystal's heat is carried", "the_guest's_neighbours": [{"to": "4 Ge", "distance_Å": 2.64, "stretching_constant_eV_per_Å2": 6.2}], "Ge's_neighbours_in_the_pure_crystal": [{"to": "4 Ge", "distance_Å": 2.46, "stretching_constant_eV_per_Å2": 6.8}], "principal_stiffnesses_against_moving_that_atom_alone_eV_per_Å2": {"Sb": [11.2, 11.2, 11.2], "Ge in the pure crystal": [11.7, 11.7, 11.7]}}, "HSE06": {"mean_conductivity_at_300_K_without_free_carriers_W_per_m_K": {"pure": 63.6, "1e17 per cm³": 63.6, "1e18 per cm³": 63.4, "1e19 per cm³": 61.8, "1e20 per cm³": 51.8, "1e21 per cm³": 29.9}, "defects_per_cm3_that_lower_it_by": {"a tenth": 4.2e+19, "half": 8.3e+20}, "with_1e20_defects_per_cm3": {"fall_at_300_K_percent": 19, "added_thermal_resistivity_at_300_K_m_K_per_kW": 3.6, "conductivity_at_300_K_with_part_of_the_scattering_W_per_m_K": {"the change of mass alone": 54.8, "the change of the bonds alone": 60.6}, "other_conductivities_W_per_m_K": {"at 200 K": {"pure": 99.6, "with_defects": 76.9}, "at 400 K": {"pure": 46.5, "with_defects": 39.3}, "at 600 K": {"pure": 29.7, "with_defects": 26.4}, "with boundaries that limit free paths to 20 nm, at 300 K": {"pure": 8.86, "with_defects": 7.86}, "with boundaries that limit free paths to 100 nm, at 300 K": {"pure": 20.7, "with_defects": 16.8}, "with boundaries that limit free paths to 1000 nm, at 300 K": {"pure": 39.8, "with_defects": 30.8}}, "below_which_half_of_the_heat_is_carried_by_relaxation_times_at_300_K": {"frequency_THz": {"pure": 1.7}, "free_path_nm": {"pure": 320}}, "mean_scattering_rates_of_phonons_at_300_K_per_ns": {"0.5 THz": {"by_the_defects": 0.006, "by_their_mass_alone": 0.0049, "by_their_bonds_alone": 0.00093, "in_the_pure_crystal": 0.64}, "1 THz": {"by_the_defects": 0.13, "by_their_mass_alone": 0.098, "by_their_bonds_alone": 0.019, "in_the_pure_crystal": 2.8}, "1.5 THz": {"by_the_defects": 1.3, "by_their_mass_alone": 0.85, "by_their_bonds_alone": 0.18, "in_the_pure_crystal": 8.0}, "2 THz": {"by_the_defects": 19, "by_their_mass_alone": 9.2, "by_their_bonds_alone": 2.6, "in_the_pure_crystal": 18}, "3 THz": {"by_the_defects": 14, "by_their_mass_alone": 8.9, "by_their_bonds_alone": 4.4, "in_the_pure_crystal": 58}, "4 THz": {"by_the_defects": 5.2, "by_their_mass_alone": 3.7, "by_their_bonds_alone": 1.4, "in_the_pure_crystal": 53}}}, "lowest_resonance": "none up to 5 THz, below which over 90% of the pure crystal's heat is carried", "the_guest's_neighbours": [{"to": "4 Ge", "distance_Å": 2.62, "stretching_constant_eV_per_Å2": 6.7}], "Ge's_neighbours_in_the_pure_crystal": [{"to": "4 Ge", "distance_Å": 2.46, "stretching_constant_eV_per_Å2": 7.2}], "principal_stiffnesses_against_moving_that_atom_alone_eV_per_Å2": {"Sb": [11.7, 11.7, 11.7], "Ge in the pure crystal": [12.1, 12.1, 12.1]}}, "PBEsol": {"mean_conductivity_at_300_K_without_free_carriers_W_per_m_K": {"pure": 48.4, "1e17 per cm³": 48.4, "1e18 per cm³": 48.3, "1e19 per cm³": 47.2, "1e20 per cm³": 40.2, "1e21 per cm³": 24.2}, "defects_per_cm3_that_lower_it_by": {"a tenth": 4.7e+19, "half": 1e+21}, "with_1e20_defects_per_cm3": {"fall_at_300_K_percent": 17, "added_thermal_resistivity_at_300_K_m_K_per_kW": 4.2, "conductivity_at_300_K_with_part_of_the_scattering_W_per_m_K": {"the change of mass alone": 42.6, "the change of the bonds alone": 46.1}, "other_conductivities_W_per_m_K": {"at 200 K": {"pure": 77.1, "with_defects": 60.5}, "at 400 K": {"pure": 35.0, "with_defects": 30.1}, "at 600 K": {"pure": 21.8, "with_defects": 19.6}, "with boundaries that limit free paths to 20 nm, at 300 K": {"pure": 7.3, "with_defects": 6.56}, "with boundaries that limit free paths to 100 nm, at 300 K": {"pure": 16.0, "with_defects": 13.3}, "with boundaries that limit free paths to 1000 nm, at 300 K": {"pure": 30.3, "with_defects": 24.0}}, "below_which_half_of_the_heat_is_carried_by_relaxation_times_at_300_K": {"frequency_THz": {"pure": 1.4}, "free_path_nm": {"pure": 370}}, "mean_scattering_rates_of_phonons_at_300_K_per_ns": {"0.5 THz": {"by_the_defects": 0.0084, "by_their_mass_alone": 0.0067, "by_their_bonds_alone": 0.0013, "in_the_pure_crystal": 0.77}, "1 THz": {"by_the_defects": 0.21, "by_their_mass_alone": 0.14, "by_their_bonds_alone": 0.031, "in_the_pure_crystal": 3.5}, "1.5 THz": {"by_the_defects": 3.9, "by_their_mass_alone": 2.0, "by_their_bonds_alone": 0.54, "in_the_pure_crystal": 12}, "2 THz": {"by_the_defects": 27, "by_their_mass_alone": 13, "by_their_bonds_alone": 7.1, "in_the_pure_crystal": 34}, "3 THz": {"by_the_defects": 15, "by_their_mass_alone": 8.1, "by_their_bonds_alone": 5.1, "in_the_pure_crystal": 80}, "4 THz": {"by_the_defects": 4.3, "by_their_mass_alone": 3.3, "by_their_bonds_alone": 0.3, "in_the_pure_crystal": 99}}}, "lowest_resonance": "none up to 4.3 THz, below which over 90% of the pure crystal's heat is carried", "the_guest's_neighbours": [{"to": "4 Ge", "distance_Å": 2.64, "stretching_constant_eV_per_Å2": 6.1}], "Ge's_neighbours_in_the_pure_crystal": [{"to": "4 Ge", "distance_Å": 2.47, "stretching_constant_eV_per_Å2": 6.6}], "principal_stiffnesses_against_moving_that_atom_alone_eV_per_Å2": {"Sb": [10.4, 10.4, 10.4], "Ge in the pure crystal": [10.9, 10.9, 10.9]}}}, "agreement": "At 300 K, 1e20 of these defects per cm³ lower the mean conductivity by 19% in r²SCAN, 19% in HSE06 and 17% in PBEsol. So the methods agree closely on the added resistivity, whose largest value is 1.18 times the smallest. Beside that of the Ge that it replaces, the guest's mean stiffness is 4% lower in r²SCAN, 3% lower in HSE06 and 5% lower in PBEsol. In every method the change of mass alone scatters more than that of the bonds. None of them has a resonance in the range that was searched.", "structure": {"host": {"cell_in_Å": {"r²SCAN": {"a": 5.68}, "HSE06": {"a": 5.675}, "PBEsol": {"a": 5.701}}, "sites_in_r²SCAN": [["Ge", "8a", 0.125, 0.125, 0.125]], "origin_choice": 2, "starting_structure": "a measured one from the Crystallography Open Database"}, "the_guest's_place_in_r²SCAN_as_fractions_of_the_cell": [0.124, 0.125, 0.125], "nearby_atoms_in_r²SCAN_in_Å_from_the_guest_with_x_along_a_and_y_in_the_plane_of_a_and_b": [["Sb", 0.0, 0.0, 0.0], ["Ge", 1.53, -1.52, 1.52], ["Ge", 1.53, 1.52, -1.52], ["Ge", -1.52, 1.52, 1.52], ["Ge", -1.52, -1.53, -1.53], ["Ge", 0.02, 2.87, 2.87], ["Ge", -2.87, -2.88, 0.01], ["Ge", -2.87, -0.02, 2.87], ["Ge", 2.88, 2.87, 0.01], ["Ge", -0.01, 2.87, -2.88], ["Ge", -2.87, 0.01, -2.88], ["Ge", -2.87, 2.87, -0.02], ["Ge", -0.01, -2.88, 2.87], ["Ge", 2.88, 0.01, 2.87], ["Ge", 0.02, -2.88, -2.88], ["Ge", 2.88, -0.02, -2.88], ["Ge", 2.88, -2.88, -0.02]]}, "notes": {"on all the methods": ["These values are for this defect alone, spread at random, with no clusters or precipitates. The higher concentrations may be far more than the crystal can dissolve.", "A charged defect comes with free carriers or with other defects that balance its charge, and their own scattering is left out, as is any heat that carriers conduct. For a shallow dopant, the free carriers can scatter more than the dopant does.", "Spin–orbit coupling is left out.", "In r²SCAN, the added resistivity at 1e20 per cm³ changes by 1.8% without the finest mesh of wavevectors, by relaxation times, and by 1.4% if the second neighbours' own force constants come from the strain alone.", "The pure crystal's band gap closes, or nearly so, at Γ in PBEsol. The supercells' k-points avoid Γ, and have a gap.", "The pure crystal's own force constants and scattering rates were calculated once beforehand, in 178 core-hours, which the runs below leave out.", "VASP prints its BRMIX warning once in a charged cell's first, rough run, since that starts from neutral atoms' density. That one is harmless."]}, "run_times": ["r²SCAN relaxation in VASP, 2 runs (64 to 216 atoms): 480 to 789 s each on 32 vCPUs (AMD EPYC).", "r²SCAN relaxation in VASP (64 atoms): 67 s on 16 vCPUs (AMD EPYC).", "r²SCAN force constants in VASP (64 atoms): 515 s on 16 vCPUs (Intel Xeon).", "the change in the force constants, and the supercell's stability, 4 runs: 2 to 3 s each on 4 vCPUs (AMD EPYC).", "r²SCAN force constants in VASP, 2 runs (216 atoms): 1,245 to 1,386 s each on 32 vCPUs (AMD EPYC).", "the T-matrix, and the Boltzmann equation in phono3py, 3 runs: 412 to 551 s each on 16 vCPUs (AMD EPYC).", "the scattering's phase shifts, for any resonances, 3 runs: 63 to 100 s each on 16 vCPUs (AMD EPYC).", "HSE06 relaxation in VASP (64 atoms): 313 s on 16 vCPUs (AMD EPYC).", "HSE06 force constants in VASP (64 atoms): 1,307 s on 16 vCPUs (AMD EPYC).", "PBEsol relaxation in VASP (64 atoms): 64 s on 16 vCPUs (AMD EPYC).", "PBEsol force constants in VASP (64 atoms): 197 s on 16 vCPUs (Intel Xeon)."]}